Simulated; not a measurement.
{"series": "Core levels after a step on α-cristobalite SiO₂(101) with 4.9 single silanols per nm²: first M(C₅H₅)₂ binds at O–H and loses Cp as CpH; and in this step H₂S replaces the grafted group's Cp with SH, releasing CpH", "what_changes": "the central atom M", "about": "These values are gathered from the members' own records, and the series may have further members that aren't given here. A pair of members is compared in the methods that have both. The methods disagree on it if two put it in opposite orders, each by more than any stated margin, and it's otherwise too close to tell if one is within that margin. Signs are counted likewise. A percentage is null where the mean size is within the margin. Agreement between methods doesn't show that they're right.", "quantities": [{"quantity": "S 2p3/2 binding energy from the clean face's vacuum level, in eV", "methods_and_checks": ["Plane-wave PAW DFT in VASP 6.6.1, as the difference of total energies with and without a core hole, corrected on a surface for the hole's periodic images. Each functional takes the same structure, which r²SCAN+rVV10 in our DFT code relaxed, mostly from a learned potential's proposal. Each element's binding energies are tied to one measured line, so the functionals' agreement on their size shows little, and it's their changes between members that test them. The runs have a frozen core, and on our test molecules r²SCAN's 2p shifts of Al, Si, P and S were on average 6 to 7% larger than all-electron PySCF's, by up to 0.6 eV, and some metals' were off by as large a share or more. A small shift whose initial- and final-state parts nearly cancel can be off by a larger one. A member with unlike atoms of an element gives the sort that its note names. Unless the quantity names an element, that atom can be of another element from one member to the next, as the one that binds comes first. Outside metals each face has its own zero, its vacuum level, so a change of binding energy between faces includes that of their potentials, and spectra wouldn't show it as it stands. Members can differ in their site and coverage, and their own records have the known errors."], "members": [{"member": "Co", "note": "2p3/2 of S in CoHS, bonded to H and Co; its sort is unchecked against measurements", "r²SCAN": 167.87, "HSE06": 167.89, "PBEsol": 167.93}, {"member": "Fe", "note": "2p3/2 of S in FeHS, bonded to H and Fe; its own record has a doubt; its sort is unchecked against measurements. Its energy was slow to settle, probably as electrons drifted into a level that the hole pulls down, so every functional's value may include some or all of that transfer.", "r²SCAN": 168.08, "HSE06": 168.06, "PBEsol": 168.18}, {"member": "Ni", "note": "2p3/2 of S in HNiS, bonded to H and Ni; its sort is unchecked against measurements", "r²SCAN": 168.57, "HSE06": 168.57, "PBEsol": 168.58}], "agreement": {"margin": 0.1, "all methods": {"on_each_member's_sign": {"agree": 3, "disagree": 0}, "on_each_pair's_order": {"agree": 3, "disagree": 0}}, "HSE06 against r²SCAN": {"on_each_member's_sign": {"agree": 3, "disagree": 0}, "on_each_pair's_order": {"agree": 3, "disagree": 0}, "mean_difference": 0.0, "mean_absolute_difference_as_percent_of_the_mean_size": 0.0, "mean_absolute_difference_in_changes_between_members_as_percent_of_their_mean_size": 5.7}, "PBEsol against r²SCAN": {"on_each_member's_sign": {"agree": 3, "disagree": 0}, "on_each_pair's_order": {"agree": 3, "disagree": 0}, "mean_difference": 0.0567, "mean_absolute_difference_as_percent_of_the_mean_size": 0.0, "mean_absolute_difference_in_changes_between_members_as_percent_of_their_mean_size": 12.9}}}, {"quantity": "shift from the substrate's own line, of a surface atom that the species has changed, in eV", "methods_and_checks": ["Plane-wave PAW DFT in VASP 6.6.1, as the difference of total energies with and without a core hole, corrected on a surface for the hole's periodic images. Each functional takes the same structure, which r²SCAN+rVV10 in our DFT code relaxed, mostly from a learned potential's proposal. Each element's binding energies are tied to one measured line, so the functionals' agreement on their size shows little, and it's their changes between members that test them. The runs have a frozen core, and on our test molecules r²SCAN's 2p shifts of Al, Si, P and S were on average 6 to 7% larger than all-electron PySCF's, by up to 0.6 eV, and some metals' were off by as large a share or more. A small shift whose initial- and final-state parts nearly cancel can be off by a larger one. A member with unlike atoms of an element gives the sort that its note names. Unless the quantity names an element, that atom can be of another element from one member to the next, as the one that binds comes first. Outside metals each face has its own zero, its vacuum level, so a change of binding energy between faces includes that of their potentials, and spectra wouldn't show it as it stands. Members can differ in their site and coverage, and their own records have the known errors."], "members": [{"member": "Co", "note": "1s of surface O bonded to Si, and to Co of the species; its sort is unchecked against measurements", "r²SCAN": -1.88, "HSE06": -1.87, "PBEsol": -1.8}, {"member": "Fe", "note": "1s of surface O bonded to Si, and to Fe of the species; its sort is unchecked against measurements", "r²SCAN": -1.4, "HSE06": -1.44, "PBEsol": -1.27}, {"member": "Ni", "note": "1s of surface O bonded to Si, and to Ni of the species; its sort is unchecked against measurements", "r²SCAN": -1.23, "HSE06": -1.21, "PBEsol": -1.14}], "agreement": {"margin": 0.1, "all methods": {"on_each_member's_sign": {"agree": 3, "disagree": 0}, "on_each_pair's_order": {"agree": 3, "disagree": 0}}, "HSE06 against r²SCAN": {"on_each_member's_sign": {"agree": 3, "disagree": 0}, "on_each_pair's_order": {"agree": 3, "disagree": 0}, "mean_difference": -0.00333, "mean_absolute_difference_as_percent_of_the_mean_size": 1.6, "mean_absolute_difference_in_changes_between_members_as_percent_of_their_mean_size": 9.2}, "PBEsol against r²SCAN": {"on_each_member's_sign": {"agree": 3, "disagree": 0}, "on_each_pair's_order": {"agree": 3, "disagree": 0}, "mean_difference": 0.1, "mean_absolute_difference_as_percent_of_the_mean_size": 6.7, "mean_absolute_difference_in_changes_between_members_as_percent_of_their_mean_size": 7.7}}}]}